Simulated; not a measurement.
{"formula": "Cu2BeSiS4", "space_group": "I-42m", "property": "point defect", "of": {"defect": "P on Si's site"}, "method": {"name": "HSE06 supercell at one k-point, with the atoms held where r²SCAN left them after a search in PBEsol, and corrected for its size", "program": "VASP 6.6.1, with our DFT code for the band gap and the permittivities, and pydefect 0.10.1 for the correction"}, "notes": ["Charges from +1 to −3 were calculated, in a supercell of 48 atoms whose images lie 9.5 Å apart. There, at one mean-value k-point, away from Γ, VASP relaxed 14 defect structures with PBEsol, and then, with r²SCAN, the best at each charge that the defect held. A relaxation stops, often at its first step in the second functional, once it is predicted to gain under 4 meV more in the first or 8 meV in the second, and that gain is counted. One that runs out of steps may have up to 50 meV left. The size correction (after Kumagai and Oba) uses a static permittivity of 8.3 to 8.8 by axis.", "Only the nearest neighbours are listed, so longer bonds may be left out.", "The remaining notes are on the crystal's structure and ground state.", "r²SCAN puts Cu's and Ag's filled d levels too high, so such a compound's gap is typically 0.6 to 1.1 eV too narrow, and can close."], "caution": "Some of these results are doubtful; see the notes after them.", "values": {"host_band_gap_eV": 2.71, "stable_charges": [1, 0, -1, -2, -3], "transition_levels": [{"charges": "+1/0", "above_valence_band_eV": 1.23, "below_conduction_band_eV": 1.48}, {"charges": "0/-1", "above_valence_band_eV": 1.34, "below_conduction_band_eV": 1.37}, {"charges": "-1/-2", "above_valence_band_eV": 2.61, "below_conduction_band_eV": 0.1}, {"charges": "-2/-3", "above_valence_band_eV": 2.67, "below_conduction_band_eV": 0.05}]}, "structure": {"cell": {"a": 5.005, "c": 10.596}, "sites": [["Cu", "4d", 0, 0.5, 0.25], ["Be", "2a", 0, 0, 0], ["Si", "2b", 0, 0, 0.5], ["S", "8i", 0.2493, 0.2493, 0.1158]], "relaxed_in": "r²SCAN", "starting_structure": "a calculated one, made by putting other elements into a structure from the Materials Project or the Crystallography Open Database and relaxing it with the learned potential PET-OMat"}, "ground_state": {"method": "r²SCAN", "program": "our DFT code", "energy_above_hull_meV_per_atom": 35, "magnetic_order": "none"}, "notes_on_the_results": {"notes": ["VASP then ran HSE06 on five of the defect's structures and on the perfect cell, with the atoms held. Those are the states that were stable in r²SCAN or might become so, and the hybrid hasn't tested any other charge. The valence-band top is the perfect cell's highest level, moved by r²SCAN's step from its k-point to the true top, and the gap of 2.7 eV is HSE06's by our DFT code.", "As the Fermi level rises through the gap, the defect's charge goes from +1 to 0, then −1, then −2, then −3. (+1/0) lies 1.23 eV above the valence-band top and 1.48 eV below the conduction-band bottom. (0/−1) lies 1.34 eV above the valence-band top and 1.37 eV below the conduction-band bottom. (−1/−2) lies 2.61 eV above the valence-band top and 0.10 eV below the conduction-band bottom. (−2/−3) lies 2.67 eV above the valence-band top and 0.05 eV below the conduction-band bottom.", "Counting from the valence-band top, the study from r²SCAN's energies, in the same gap, has (+1/0) at 1.20 eV; (0/−1) at 1.44 eV; (−1/−2) at 2.58 eV.", "At a charge of +1, it has 4 S at 2.11 Å, where Si had 4 S at 2.16 Å. At a charge of 0, with one unpaired electron and 69% of the atoms' spin on two S and one P, it has 4 S at 2.18 to 2.28 Å, where Si had 4 S at 2.16 Å. At a charge of −1, it has 4 S at 2.26 to 2.43 Å, where Si had 4 S at 2.16 Å, and lies 0.3 Å off the site. At a charge of −2, with one unpaired electron and 52% of the atoms' spin on one P, it has 3 S at 2.22 to 2.43 Å, where Si had 4 S at 2.16 Å (of which 1 S is now 2.88 Å away), and lies 0.7 Å off the site. At a charge of −3, it has 1 Be at 2.12 Å and 3 S at 2.25 to 2.49 Å, where Si had 4 S at 2.16 Å (of which 1 S is now 3.15 Å away), and lies 0.7 Å off the site, and one Be atom has moved 0.9 Å towards the defect's site.", "That near the conduction-band bottom, and at so high a charge, (−1/−2) and (−2/−3) may not lie in the gap at all, given the error of the correction for the cell's size.", "The charges 0 and −2 are stable by 0.06 eV at most, which is within this method's error, so they may not all be stable. HSE06 often makes so wide a gap too narrow, by a few tenths of an eV or, in the widest, by over 2 eV, so levels may lie further from one edge or both than is given, and one just inside the true gap may be missed.", "The remaining notes are on the crystal's structure and ground state.", "The crystal lies 35 meV per atom above another structure of this formula, one from our own calculations in space group I-4."], "on_the_method": {"known_error": "Twenty donors' levels were 0.13 eV from measured ones on average, but the eight deeper than 0.1 eV were 0.3 off and the worst 1.2."}}, "run_times": {"this_property": ["Our DFT code, r²SCAN single point (8 atoms, 75 k-points): 7 s on 4 vCPUs (AMD EPYC).", "Our DFT code, HSE06 single point with band energies (8 atoms, 75 k-points, bands at 4 k-points): 46 s on 16 vCPUs (AMD EPYC).", "Our DFT code, r²SCAN single point with band energies (8 atoms, 147 k-points, bands at 4 k-points): 11 s on 4 vCPUs (AMD EPYC).", "Our DFT code, r²SCAN DFPT Γ-point phonons, permittivity and Born charges with their ground state (8 atoms, 128 k-points, further k-points of its own for the field's response): 20 s on 16 vCPUs (AMD EPYC).", "pydefect, finite-size charge corrections, 19 runs: 2 to 3 s each on 4 vCPUs, summing to 50 s.", "Its runs, timed or not, include those on the perfect crystal, and the semilocal search for the defect's structures."]}}